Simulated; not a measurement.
{"formula": "CoBr2", "space_group": "P-3m1", "property": "the electronic and static permittivities, Born charges and optical vibrations at Γ", "method": {"name": "the dielectric response, starting from the crystal as relaxed in revPBE+D3", "program": "our DFT code", "run_in": "revPBE+D3", "as_run": ["Our DFT code calculated the response to a field and the vibrations at Γ by perturbation theory in revPBE+D3, for the relaxed crystal, in its magnetic order."], "by_quantity": ["birefringence: revPBE+D3, of the electrons alone, at long wavelengths; in size", "refractive index: revPBE+D3, of the electrons alone, at long wavelengths"], "in_general": "Perturbation theory gives the electronic permittivity and, except in most magnets, the Born charges. Where it can't take the ground state's functional, another stands in. Harmonic vibrations give the ions' part. Against measurements, r²SCAN's electronic permittivity was typically 5% off (HSE06's 2%), at worst 31% high or 66% low, and the top frequency 3%. Across 120 crystals, r²SCAN's static permittivity was typically 4% off below 20, and 21% above. Our DFT code gives the electrons' response and force constants. A repeat uses VASP. Our own scripts take slopes where runs give only forces or Berry phases, impose symmetry and sum rules, find the modes, and apply Gonze and Lee's formulas.", "caveats": ["In our tests r²SCAN's ε∞ was 7% above measurement in GaAs, but 29% in Cu₂O, whose band edge has d states."]}, "notes": ["Our DFT code calculated the response to a field and the vibrations at Γ by perturbation theory in revPBE+D3, for the relaxed crystal, in its magnetic order."], "caution": "Some of these results are doubtful; see the notes after them.", "structure": {"cell": {"a": 3.69, "c": 5.925}, "sites": [["Co", "1a", 0, 0, 0], ["Br", "2d", "1/3", "2/3", 0.2432]], "relaxed_in": "revPBE+D3", "starting_structure": "a calculated one from the Materials Project"}, "values": {"electronic_permittivity": 8.0, "static_permittivity": 10.1, "refractive_index": 2.828, "birefringence": 0.714, "lowest_optical_vibration_at_Γ_in_cm⁻¹": 101, "highest_vibration_at_Γ_without_the_longitudinal_shift_in_cm⁻¹": 186, "highest_vibration_at_Γ_with_the_longitudinal_shift_in_cm⁻¹": 198}, "notes_on_the_results": {"notes": ["Electronic permittivity ε∞, with the ions held: 9.28 in the plane of a and b and 5.44 along c, with a mean of 8.00. Well below the gap and above the vibrations, the mean gives a refractive index of 2.828, and the birefringence is 0.714, with the lower index for a field along c. In revPBE+D3, whose gaps are usually too narrow, the least direct gap is only 0.45 eV, so the index and the figures that follow from it may be too large. In our tests r²SCAN's ε∞ was 7% above measurement in GaAs, but 29% in Cu₂O, whose band edge has d states.", "Born charges in e, as means over directions: Co +1.90 (principal values +1.23, +2.24 and +2.24), Br −0.95 (principal values −1.12, −1.12 and −0.62).", "Static permittivity, with the ions free and the cell held: 12.0 in the plane of a and b and 6.15 along c, with a mean of 10.1. Of the 2.06 that the ions add to the mean, 1.82 comes from the vibration at 173 cm⁻¹ (kinetic energy 73% Co and 27% Br) and 0.24 from that at 186 cm⁻¹ (73% Co and 27% Br). The polar vibrations' mean frequency, weighted by what each adds and taken over inverse squares, is 175 cm⁻¹.", "Optical vibrations at Γ, without the longitudinal shift, in cm⁻¹: 101 (×2), 165, 173* (×2), 186*. Those marked * are infrared-active. The lowest one's kinetic energy is 100% Br, and the highest one's 73% Co and 27% Br. With the field that a long polar wave brings, the highest frequency in any direction is 198 cm⁻¹."], "on_the_method": {"caveats": ["In revPBE+D3, whose gaps are usually too narrow, the least direct gap is only 0.45 eV, so the index and the figures that follow from it may be too large.", "D3's coefficients change steeply with this crystal's size, which may have given it a false cell, energy, modulus or magnetic order."]}}, "run_times": {"this_calculation": ["Our DFT code, revPBE+D3 DFPT Γ-point phonons, permittivity and Born charges with their ground state (6 atoms, 400 k-points, 400-point k-mesh for the field's response in a reduced basis, 784-point k-mesh for the sum of the electric susceptibility, spin-polarised): 4.7 min on 16 vCPUs (Intel Xeon)."]}}